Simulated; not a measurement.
{"formula": "LiO2", "space_group": "Immm", "property": "optical response and colour of a metal", "method": {"name": "r²SCAN", "program": "dft", "known_error": "In our tests on 21 metals, its reflectance near 633 nm missed the measured one by 4 percentage points in the median, but by 19 to 28 in copper, TiN and AuAl₂, and in an earlier test by 38 in VN."}, "notes": ["The spectrum is that of independent particles, without local fields or spin–orbit coupling. The free electrons' damping isn't calculated, but taken as 0.1 eV. The transitions between bands are smeared by 0.1 eV, and their lifetimes, which would smooth peaks and dips, are left out.", "A reflectance is a flat surface's at normal incidence, and the colour is that of its mirror reflection in daylight. They and ε are means over polarisations. The film is free-standing and has that mean ε, and the sunlight is AM1.5G. The sphere is far smaller than the wavelength, and a value for a range is a mean over photon energy. The dip is the lowest clear local minimum from 390 to 750 nm, and its place is only rough.", "The lowest plasmon is taken as the first energy at which ε₁ rises through zero with an ε₂ under 2, or under 5 if that zero is sharp. The strongest peak of energy loss can lie far higher."], "caution": "The crystal's structure or ground state is in some doubt; see the notes after the results.", "structure": {"cell": {"a": 3.803, "b": 4.904, "c": 5.811}, "sites": [["Li", "4i", 0, 0, 0.2339], ["O", "8n", 0.3253, 0.2318, 0]], "relaxed_in": "r²SCAN", "starting_structure": "a calculated one from the Alexandria database"}, "values": {"unscreened_plasma_energy_of_free_electrons_eV": 3.39, "least_unscreened_plasma_energy_over_polarisations_eV": 2.16, "polarisation_of_plasmon_and_onset": "along b", "lowest_plasmon_eV": 5.05, "interband_onset_eV": null, "reflectance_percent": {"450 nm": 28, "550 nm": 27, "633 nm": 26, "650 nm": 26}, "permittivity_at_633_nm": {"ε1": -2.5, "ε2": 2.1}, "dip_in_reflectance": {"wavelength_nm": 630, "reflectance_percent": 26}, "interband_ε2": {"0.5 eV": 1.4, "0.75 eV": 0.46, "1 eV": 6.5, "1.25 eV": 9.8, "1.5 eV": 4.3, "2 eV": 1.9, "3 eV": 0.49, "5 eV": 3.4}, "plasmonic_quality_−ε1/ε2_at_633_nm": 1.1, "colour_CIELAB": {"L*": 59, "a*": -1, "b*": -2, "C*": 2}, "sunlight_absorbed_by_an_opaque_piece_percent": 57, "daylight_through_a_10_nm_film_percent": 84, "width_of_hyperbolic_range_eV": 3.56, "absorption_of_a_small_sphere_in_water_um2_per_um3": {"400 to 700 nm": 25, "700 to 1350 nm": 16}, "mean_interband_ε2_from_800_to_2500_nm": 5.2}, "ground_state": {"method": "r²SCAN", "program": "dft", "energy_above_hull_meV_per_atom": 121, "magnetic_order": "none"}, "notes_on_the_results": {"notes": ["The free electrons' plasma energy is 3.39 eV (2.7 along a, 4.7 along b and 2.2 along c). The plasmon is given for light polarised along b, where the crystal conducts best. That polarisation's ε₁ first rises through zero at 0.90 eV, but with an ε₂ of 6.6 that is too damped to count as a plasmon. The lowest zero that is sharp, or has little loss, is the plasmon at 5.05 eV. By axis, the lowest plasmons are: 1.39 eV along a, 5.05 eV (a zero at 0.90 eV is too damped) along b and 1.58 eV along c.", "Up to 8 eV, the mean ε₂ of the transitions between bands has local peaks of 14 at 1.2 eV, 3.8 at 5.0 eV and 0.29 at 6.8 eV. For light polarised along b, the ε₂ of the transitions between bands is already over 1 at 0.3 eV, the lowest energy that is looked at, so no onset is given. But it falls under 1 higher up. Counting only energies below 5 eV, it stays there longest from 3.44 eV, and that stretch ends at 14.70 eV. A clear window, in which it stays under 1 just above the plasmon, is looked for only where the plasmon lies under 5 eV.", "At 633 nm, by axis, ε is 1.9 + 0.14i along a, −10 + 6.2i along b and 0.74 + 0.14i along c. Depending on the polarisation, it reflects 3% along a, 74% along b and 1% along c, a contrast of 74 points by the unrounded values.", "Between 0.5 and 5 eV, a small sphere of it in water absorbs with its most prominent peak at 3.26 eV, where its cross-section for each volume is 84 μm² per μm³ and ε is −3.1 + 1.3i for the polarisation that absorbs most. The sphere's plasmon needs ε₁ near −3.5 and a small ε₂.", "From 1.46 eV to 5.02 eV the crystal is hyperbolic: ε₁ is negative for one polarisation and positive for another, and in both larger in size than ε₂. The loss matters least at 4.08 eV, where ε is 5.1 + 0.01i along a, −1.4 + 0.04i along b and 1.9 + 0.01i along c. Its lower end is set by the positive ε₁, and just beyond it ε is 0.31 + 0.33i along a. Its upper end is set by the negative ε₁, and just beyond it ε is −0.01 + 0.02i along b.", "The remaining notes are on the crystal's structure and ground state.", "Another structure of this formula, one from the Materials Project in space group Pnnm, lies 80 meV per atom below the crystal."]}, "run_times": {"this_property": ["r²SCAN single point with independent-particle optics (6 atoms, 1,152 k-points, 20 empty bands): 5.3 min on 4 vCPUs (AMD EPYC)."]}}